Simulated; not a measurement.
{"formula": "Sr2GdBiO6", "space_group": "P2_1/c", "property": "phonon spectrum", "method": {"name": "harmonic phonons by finite displacements in r²SCAN", "program": "The DFT code for the forces and phonopy 4.13 for the interpolation, with our own scripts for the force constants and sums", "known_error": "In our tests of r²SCAN on magnetic insulators, mostly with a U, the highest optical frequency at Γ, without any longitudinal shift, was typically 1% from the measured one and at worst 35% (17 crystals), and the entropy, which lacks the spins' part, up to 22% too low (4)."}, "notes": ["The force constants are from frozen waves at 8 distinct wavevectors, on a superlattice that is at least 11 Å across.", "The LO–TO splitting is from Born charges and ε∞ found by perturbation theory with PBEsol, on the crystal as relaxed in PBEsol, so the longitudinal modes and the highest frequency are less sure than the rest.", "The sums over the modes are given whether or not the crystal survives to each temperature, and leave out anharmonicity, thermal expansion and the spins' part.", "An instability between the calculated wavevectors could be missed, as could a weak one to a uniform strain.", "The Debye temperature is that of a Debye spectrum with the same mean frequency, and can lie far from the usual one, which rests on the sound waves.", "The dispersion's lines are in the reciprocal axes of the conventional cell, and run from Γ up to the wave that doubles the primitive cell. A point with * is interpolated, which is least sure for the lowest branches, and can make a real mode imaginary. At ζ = 0 the longitudinal modes have their shift for that direction.", "Wavevectors q are in the reciprocal axes of the conventional cell.", "The vibrations are calculated without spin–orbit coupling, which can shift them with such heavy atoms.", "The remaining notes are on the crystal's structure and ground state.", "The gap in r²SCAN is typically 20 to 30% too narrow, by our tests.", "r²SCAN can choose the wrong magnetic order, or give one to a crystal that really has none."], "caution": "The crystal's structure or ground state is in some doubt; see the notes after the results.", "values": {"has_imaginary_modes": false, "highest_frequency_cm-1": 649, "optical_frequencies_at_gamma_cm-1": [75, 84, 93, 94, 107, 108, 109, 112, 115, 117, 117, 130, 135, 141, 143, 148, 156, 165, 169, 176, 179, 184, 185, 191, 209, 213, 225, 227, 230, 260, 261, 262, 284, 287, 303, 304, 316, 325, 339, 342, 362, 367, 370, 403, 405, 497, 503, 503, 505, 506, 513, 516, 522, 528, 623, 647, 648], "frequencies_at_zone_boundary_cm-1": {"q = (0, 0, 1/2)": [52, 52, 57, 57, 87, 87, 101, 101, 103, 103, 117, 117, 127, 127, 129, 129, 143, 143, 154, 154, 160, 160, 181, 181, 190, 190, 198, 198, 225, 225, 229, 229, 259, 259, 274, 274, 297, 297, 315, 315, 350, 350, 360, 360, 388, 388, 395, 395, 496, 496, 504, 504, 511, 511, 525, 525, 622, 622, 648, 648], "q = (1/2, 1/2, 1/2)": [63, 63, 66, 66, 94, 94, 96, 96, 96, 96, 103, 103, 109, 109, 120, 120, 143, 143, 152, 152, 168, 168, 175, 175, 189, 189, 194, 194, 237, 237, 251, 251, 257, 257, 289, 289, 305, 305, 316, 316, 334, 334, 335, 335, 404, 404, 410, 410, 503, 503, 506, 506, 514, 514, 519, 519, 626, 626, 647, 647], "q = (0, 1/2, 1/2)": [65, 65, 75, 75, 81, 81, 88, 88, 96, 96, 109, 109, 141, 141, 143, 143, 152, 152, 158, 158, 160, 160, 169, 169, 176, 176, 203, 203, 216, 216, 243, 243, 251, 251, 293, 293, 314, 314, 326, 326, 334, 334, 348, 348, 394, 394, 396, 396, 468, 468, 479, 479, 529, 529, 539, 539, 627, 627, 648, 648], "q = (1/2, 0, 0)": [66, 66, 73, 77, 82, 83, 85, 94, 96, 102, 104, 105, 132, 135, 138, 142, 147, 150, 152, 152, 162, 163, 165, 170, 175, 185, 198, 198, 208, 217, 243, 246, 248, 256, 285, 289, 313, 313, 315, 317, 326, 333, 346, 353, 403, 404, 408, 412, 466, 471, 472, 476, 526, 532, 535, 535, 628, 628, 646, 647], "q = (1/2, 0, 1/2)": [69, 69, 73, 73, 85, 85, 89, 89, 99, 99, 103, 103, 130, 130, 134, 134, 144, 144, 147, 147, 168, 168, 175, 175, 181, 181, 193, 193, 228, 228, 231, 231, 262, 262, 277, 277, 314, 314, 316, 316, 326, 326, 349, 349, 402, 402, 413, 413, 469, 469, 502, 502, 512, 512, 532, 532, 628, 628, 646, 646], "q = (0, 1/2, 0)": [72, 72, 77, 77, 83, 83, 91, 91, 104, 104, 108, 108, 119, 119, 136, 136, 138, 138, 161, 161, 168, 168, 173, 173, 182, 182, 207, 207, 217, 217, 246, 246, 260, 260, 278, 278, 308, 308, 323, 323, 342, 342, 351, 351, 381, 381, 404, 404, 479, 479, 501, 501, 511, 511, 537, 537, 628, 628, 647, 647], "q = (1/2, 1/2, 0)": [73, 73, 77, 77, 88, 88, 92, 92, 96, 96, 100, 100, 112, 112, 116, 116, 145, 145, 161, 161, 164, 164, 173, 173, 191, 191, 194, 194, 240, 240, 255, 255, 263, 263, 282, 282, 302, 302, 314, 314, 337, 337, 338, 338, 402, 402, 409, 409, 484, 484, 510, 510, 515, 515, 526, 526, 628, 628, 646, 646]}, "dispersion_cm-1": {"(ζ, 0, 0)": {"ζ = 0": [0, 0, 0, 75, 86, 93, 95, 107, 108, 109, 112, 115, 117, 123, 130, 140, 141, 143, 148, 156, 167, 176, 179, 184, 185, 189, 192, 209, 213, 225, 230, 241, 260, 261, 262, 284, 292, 304, 304, 325, 339, 342, 362, 367, 370, 393, 403, 405, 497, 503, 503, 505, 507, 513, 522, 522, 611, 623, 647, 648], "ζ = 1/4*": [49, 52, 68, 80, 83, 86, 94, 96, 99, 103, 111, 113, 118, 126, 132, 133, 134, 147, 149, 156, 159, 170, 179, 181, 185, 195, 196, 199, 211, 225, 227, 247, 258, 261, 274, 285, 297, 302, 311, 321, 337, 340, 347, 361, 387, 403, 405, 410, 480, 480, 488, 489, 519, 527, 528, 528, 620, 628, 646, 648], "ζ = 1/2": [66, 66, 73, 77, 82, 83, 85, 94, 96, 102, 104, 105, 132, 135, 138, 142, 147, 150, 152, 152, 162, 163, 165, 170, 175, 185, 198, 198, 208, 217, 243, 246, 248, 256, 285, 289, 313, 313, 315, 317, 326, 333, 346, 353, 403, 404, 408, 412, 466, 471, 472, 476, 526, 532, 535, 535, 628, 628, 646, 647]}, "(0, ζ, 0)": {"ζ = 0": [0, 0, 0, 75, 83, 95, 95, 107, 108, 109, 112, 115, 117, 117, 130, 135, 143, 145, 152, 156, 165, 169, 179, 182, 185, 190, 191, 210, 213, 225, 227, 231, 260, 261, 284, 287, 303, 304, 316, 325, 332, 342, 362, 362, 367, 370, 403, 410, 497, 503, 503, 506, 506, 516, 521, 528, 614, 623, 647, 648], "ζ = 1/4*": [41, 44, 71, 84, 86, 90, 95, 95, 102, 108, 110, 111, 113, 122, 124, 130, 137, 145, 161, 161, 164, 166, 171, 182, 188, 189, 193, 210, 215, 224, 242, 244, 252, 255, 282, 285, 302, 310, 315, 330, 330, 339, 361, 363, 372, 372, 405, 407, 488, 490, 498, 505, 508, 516, 532, 533, 620, 625, 647, 648], "ζ = 1/2": [72, 72, 77, 77, 83, 83, 91, 91, 104, 104, 108, 108, 119, 119, 136, 136, 138, 138, 161, 161, 168, 168, 173, 173, 182, 182, 207, 207, 217, 217, 246, 246, 260, 260, 278, 278, 308, 308, 323, 323, 342, 342, 351, 351, 381, 381, 404, 404, 479, 479, 501, 501, 511, 511, 537, 537, 628, 628, 647, 647]}, "(0, 0, ζ)": {"ζ = 0": [0, 0, 0, 75, 88, 93, 96, 107, 108, 109, 112, 115, 117, 129, 130, 136, 141, 143, 148, 156, 169, 176, 179, 184, 185, 185, 198, 209, 213, 226, 230, 241, 260, 261, 262, 284, 288, 304, 316, 325, 339, 342, 362, 367, 370, 376, 403, 405, 497, 503, 503, 505, 508, 513, 522, 528, 607, 623, 647, 648], "ζ = 1/4*": [28, 30, 55, 69, 78, 88, 98, 98, 107, 113, 117, 120, 121, 130, 132, 134, 139, 140, 145, 158, 162, 175, 177, 182, 186, 193, 194, 207, 216, 226, 228, 237, 259, 260, 265, 284, 288, 304, 315, 320, 344, 346, 360, 368, 374, 383, 399, 403, 496, 500, 503, 505, 509, 512, 523, 527, 613, 624, 648, 648], "ζ = 1/2": [52, 52, 57, 57, 87, 87, 101, 101, 103, 103, 117, 117, 127, 127, 129, 129, 143, 143, 154, 154, 160, 160, 181, 181, 190, 190, 198, 198, 225, 225, 229, 229, 259, 259, 274, 274, 297, 297, 315, 315, 350, 350, 360, 360, 388, 388, 395, 395, 496, 496, 504, 504, 511, 511, 525, 525, 622, 622, 648, 648]}}, "density_of_states": {"bin_width_cm-1": 40, "percent_of_modes": [0, 6, 16, 12, 12, 5, 7, 8, 8, 3, 4, 1, 8, 4, 0, 3, 3]}, "mean_frequency_cm-1": 274, "mean_frequency_by_element_cm-1": {"Sr": 129, "Gd": 144, "Bi": 165, "O": 362}, "debye_temperature_of_the_mean_frequency_K": 525, "widest_gap_cm-1": 67, "branch_groups": [{"branches": 48, "range_cm-1": [0, 413], "kinetic_energy_percent": {"O": 51, "Sr": 25, "Gd": 12, "Bi": 12}}, {"branches": 8, "range_cm-1": [466, 540], "kinetic_energy_percent": {"O": 98}}, {"branches": 2, "range_cm-1": [607, 630], "kinetic_energy_percent": {"O": 97}}, {"branches": 2, "range_cm-1": [646, 649], "kinetic_energy_percent": {"O": 98}}], "zero_point_energy_meV_per_atom": 50.9, "vibrational_free_energy_meV_per_atom": {"50 K": 51, "100 K": 48, "200 K": 35, "298 K": 13, "600 K": -94, "1000 K": -292}, "vibrational_entropy_J_per_K_mol_atoms": {"50 K": 2.2, "100 K": 7.5, "200 K": 17.6, "298 K": 25.4, "600 K": 41.2, "1000 K": 53.6}, "isochoric_heat_capacity_J_per_K_mol_atoms": {"50 K": 4.8, "100 K": 11.0, "200 K": 17.9, "298 K": 21.0, "600 K": 23.8, "1000 K": 24.5}, "isochoric_specific_heat_at_298_K_J_per_g_K": 0.329, "mean_on_site_force_constant_N_per_m": {"Sr": 103, "Gd": 236, "Bi": 475, "O": 146}, "rms_displacement_along_one_axis_at_298_K_Å": {"Sr": 0.089, "Gd": 0.066, "Bi": 0.057, "O": 0.096}, "rms_displacement_along_one_axis_at_0_K_Å": {"Sr": 0.042, "Gd": 0.03, "Bi": 0.026, "O": 0.061}, "rms_displacement_by_axis_at_298_K_Å": {"Sr": {"a": 0.088, "b": 0.086, "c": 0.091}, "Gd": {"a": 0.066, "b": 0.065, "c": 0.067}, "Bi": {"a": 0.057, "b": 0.056, "c": 0.057}, "O": {"a": 0.094, "b": 0.095, "c": 0.097}}}, "structure": {"cell": {"a": 5.918, "b": 6.054, "c": 10.292, "beta": 124.91}, "sites": [["Sr", "4e", 0.2618, 0.0451, 0.7499], ["Gd", "2a", 0, 0, 0], ["Bi", "2d", 0.5, 0, 0.5], ["O", "4e", 0.1653, 0.0348, 0.2606], ["O", "4e", 0.2637, 0.6969, 0.0489], ["O", "4e", 0.3596, 0.2155, 0.0526]], "relaxed_in": "r²SCAN", "starting_structure": "a calculated one from the Materials Project"}, "ground_state": {"method": "r²SCAN", "program": "dft", "energy_above_hull_meV_per_atom": 0, "magnetic_order": "antiferromagnetic", "kind_of_order_is_decided_in_this_method": false}, "notes_on_the_results": {"notes": ["The optical frequencies at Γ are without the shift of the longitudinal modes, which takes none above the highest.", "The zone's boundary is listed only where a wave doubles the cell. The softest mode there has 30% of its kinetic energy on Bi, 28% on Gd, 26% on Sr and 15% on O, and moves the atoms mostly along a.", "The forces are those of its calculated antiferromagnetic order at 0 K.", "The remaining notes are on the crystal's structure and ground state.", "Learned potentials relaxed some other structures of this formula and put them higher, and DFT didn't calculate them, so one may still be lower.", "The magnetic order is undecided, since the lowest states are too close to rank with confidence.", "The gap depends on the order: in r²SCAN and on the same k-points, another state, with a net moment of 7.0 μB per formula unit, has a gap that is 0.12 eV narrower."]}, "run_times": {"this_property": ["r²SCAN single point, 145 runs (spin-polarised): from 18 s (20 atoms, 64 k-points) to 2.0 min (40 atoms, 32 k-points) on 16 vCPUs, summing to 2.7 h.", "PBEsol single point (20 atoms, 36 k-points, spin-polarised): 29 s on 4 vCPUs (Intel Xeon).", "PBEsol single point (20 atoms, 140 k-points, spin-polarised): 62 s on 16 vCPUs (Intel Xeon).", "PBEsol relaxation (20 atoms, 36 k-points, spin-polarised, 5 steps): 18 s on 16 vCPUs (Intel Xeon).", "PBEsol single point with band energies, 2 runs (20 atoms, 140 k-points, spin-polarised): 45 s (bands at 29 k-points) and 55 s (bands at 147 k-points) on 16 vCPUs (Intel Xeon).", "PBEsol DFPT permittivity and Born charges with their ground state (20 atoms, 60 k-points, further k-points of its own for the field's response, spin-polarised): 3.2 min on 16 vCPUs (Intel Xeon).", "phonopy, phonon spectrum and thermal properties from given force constants (20 atoms): 6 s on 4 vCPUs (AMD EPYC).", "phonopy, phonon density of states from given force constants (20 atoms): 3 s on 4 vCPUs (AMD EPYC).", "phonopy, phonon dispersion from given force constants (20 atoms): 2 s on 4 vCPUs (AMD EPYC).", "Together these used 45 vCPU-hours."]}}